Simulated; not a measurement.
{"formula": "Sr3Ag2Au", "space_group": "Cmmm", "property": "plasma frequency and Fermi velocity", "method": {"name": "r²SCAN", "program": "The DFT code and BoltzTraP2 26.3.1", "known_error": "In our tests on 28 metals, its plasma frequencies missed the measured ones by 13% in the median and were mostly too high, most of all in the magnets Fe and FeSn, at 1.7 and 2.6 times the measured."}, "notes": ["BoltzTraP2 interpolated the bands from 1356 irreducible k-points. The sums over the Fermi surface are at 300 K, without spin–orbit coupling. The plasma frequency is Drude's, unscreened. All electrons are taken to have one mean free path λ, which isn't calculated. Correlations that make electrons heavier are left out."], "structure": {"cell": {"a": 5.454, "b": 16.394, "c": 3.869}, "sites": [["Sr", "2a", 0, 0, 0], ["Sr", "4i", 0, 0.3385, 0], ["Ag", "4j", 0, 0.1726, 0.5], ["Au", "2c", 0.5, 0, 0.5]], "relaxed_in": "r²SCAN", "starting_structure": "a calculated one from the Alexandria database"}, "values": {"plasma_frequency_eV": 5.28, "rms_fermi_velocity_1e5_m_per_s": 6.37, "resistivity_times_mean_free_path_1e-16_ohm_m2": 12.0, "lowest_plasma_frequency_eV": 5.12, "highest_plasma_frequency_eV": 5.53, "resistivity_times_mean_free_path_along_best_axis_1e-16_ohm_m2": 11.3, "resistivity_times_mean_free_path_along_worst_axis_1e-16_ohm_m2": 12.7}, "ground_state": {"method": "r²SCAN", "program": "dft", "energy_above_hull_meV_per_atom": 61, "magnetic_order": "none"}, "notes_on_the_results": {"notes": ["The plasma frequency is 5.53 eV along a, 5.19 along b and 5.12 along c, with a root mean square of 5.28. On their own k-mesh, these sums have 0.76 states per eV and atom at the Fermi level.", "The resistivity times λ is 11.3 × 10⁻¹⁶ Ω m² along a, 12.1 along c and 12.7 along b, with a harmonic mean of 12.0."]}, "run_times": {"this_property": ["r²SCAN single point with band energies (6 atoms, 240 k-points, bands at 79 k-points): 16 s on 4 vCPUs (AMD EPYC).", "r²SCAN single point with band energies, 6 runs (6 atoms, 240 k-points): from 7 s (bands at 204 k-points) to 16 s (bands at 1,356 k-points) on 16 vCPUs (AMD EPYC), summing to 63 s.", "BoltzTraP2, band interpolation and Boltzmann transport, 4 runs (6 atoms, 5 bands): from 13 s (489 irreducible k-points) to 24 s (1,356 irreducible k-points) on 4 vCPUs (Intel Xeon), summing to 70 s.", "Together these used 23 vCPU-minutes."]}}